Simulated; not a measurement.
{"formula": "Er(NO3)3", "space_group": "P2_1/c", "property": "one free layer's structure and bands, and the energy to peel it off the crystal", "method": {"name": "r²SCAN+rVV10, with HSE06 for the gap that is marked so", "program": "our DFT code", "known_error": "In our tests its exfoliation energies lay within the wide scatter of measurements for three crystals and 35% under the one measurement for a fourth, the gaps of 11 monolayers were on average a fifth narrower than tunnelling spectra give on a substrate (which itself narrows them), and the ionisation energies of three dichalcogenides were within 0.15 eV of the usual values on a substrate, so that with the narrow gaps their affinities came out 0.4 to 0.6 eV too large, while wide-gap BN's ionisation energy was 1.5 eV too small. Those tests were all without HSE06."}, "notes": ["The band edges leave out the 4f levels of Er, which may really lie in the gap and set the ionisation energy or the affinity.", "The layer's values leave out spin–orbit coupling.", "The shortest contact between the crystal's layers is O–O.", "The layer was relaxed with about 14 Å of vacuum between its images, keeping its symmetry, and wasn't tested for distortions or unstable vibrations. Its cell is converged to about 0.3% by its stress, with any steps made between relaxations in fixed cells.", "The space group and the ground state are the bulk crystal's, as are the sizes of the errors in the later notes, though their warnings about the method hold for the layer too.", "The remaining notes are on the crystal's structure and ground state.", "Er is calculated as trivalent, with its 4f electrons held in the core, so their moment and levels are left out. Its PAW file is pslibrary's, regenerated with an added f projector that was set by agreement with VASP.", "The gap in r²SCAN+rVV10 is usually too narrow, but the 4f levels that are left out, above all Pr's and Tb's, can really lie inside a wide gap, and make the real one narrower still."], "caution": "Some of these results are doubtful; see the notes after them.", "structure": {"free_layer": {"layer_group_in_its_standard_setting": "p2_1/b11", "cell": {"a": 6.037, "b": 9.483, "gamma": 90.0}, "columns": ["element", "x", "y", "height_Å"], "atoms": [["Er", 0.185, 0.8047, -2.559], ["Er", 0.315, 0.3047, -2.559], ["Er", 0.685, 0.6953, 2.559], ["Er", 0.815, 0.1953, 2.559], ["N", 0.2047, 0.0566, -4.133], ["N", 0.2953, 0.5566, -4.133], ["N", 0.7358, 0.8271, -3.094], ["N", 0.7642, 0.3271, -3.094], ["N", 0.1052, 0.3274, -0.09], ["N", 0.3948, 0.8274, -0.09], ["N", 0.6052, 0.1726, 0.09], ["N", 0.8948, 0.6726, 0.09], ["N", 0.2358, 0.6729, 3.094], ["N", 0.2642, 0.1729, 3.094], ["N", 0.7047, 0.4434, 4.133], ["N", 0.7953, 0.9434, 4.133], ["O", 0.2406, 0.163, -4.78], ["O", 0.2594, 0.663, -4.78], ["O", 0.1455, 0.9411, -4.595], ["O", 0.3545, 0.4411, -4.595], ["O", 0.6524, 0.2294, -3.593], ["O", 0.8476, 0.7294, -3.593], ["O", 0.5364, 0.8405, -3.37], ["O", 0.9636, 0.3405, -3.37], ["O", 0.2313, 0.062, -2.846], ["O", 0.2687, 0.562, -2.846], ["O", 0.6688, 0.4129, -2.329], ["O", 0.8312, 0.9129, -2.329], ["O", 0.5278, 0.1658, -1.053], ["O", 0.9722, 0.6658, -1.053], ["O", 0.0616, 0.2264, -0.866], ["O", 0.4384, 0.7264, -0.866], ["O", 0.2324, 0.4216, -0.519], ["O", 0.2676, 0.9216, -0.519], ["O", 0.7324, 0.0784, 0.519], ["O", 0.7676, 0.5784, 0.519], ["O", 0.5616, 0.2736, 0.866], ["O", 0.9384, 0.7736, 0.866], ["O", 0.0278, 0.3342, 1.053], ["O", 0.4722, 0.8342, 1.053], ["O", 0.1688, 0.0871, 2.329], ["O", 0.3312, 0.5871, 2.329], ["O", 0.7313, 0.438, 2.846], ["O", 0.7687, 0.938, 2.846], ["O", 0.0364, 0.6595, 3.37], ["O", 0.4636, 0.1595, 3.37], ["O", 0.1524, 0.2706, 3.593], ["O", 0.3476, 0.7706, 3.593], ["O", 0.6455, 0.5589, 4.595], ["O", 0.8545, 0.0589, 4.595], ["O", 0.7406, 0.337, 4.78], ["O", 0.7594, 0.8369, 4.78]], "relaxed_in": "r²SCAN+rVV10"}, "bulk_crystal": {"cell": {"a": 10.832, "b": 6.034, "c": 9.461, "beta": 92.92}, "sites": [["Er", "4e", 0.2368, 0.1787, 0.211], ["N", "4e", 0.0089, 0.1117, 0.6728], ["N", "4e", 0.2881, 0.7301, 0.1957], ["N", "4e", 0.3841, 0.2153, 0.9698], ["O", "4e", 0.0489, 0.2394, 0.5812], ["O", "4e", 0.0798, 0.0686, 0.779], ["O", "4e", 0.0965, 0.5331, 0.8413], ["O", "4e", 0.2206, 0.6768, 0.6012], ["O", "4e", 0.2648, 0.2328, 0.9553], ["O", "4e", 0.3136, 0.5302, 0.1882], ["O", "4e", 0.3307, 0.6548, 0.7966], ["O", "4e", 0.4265, 0.1533, 0.0875], ["O", "4e", 0.445, 0.2384, 0.369]], "relaxed_in": "r²SCAN+rVV10", "starting_structure": "a calculated one from the Materials Project"}}, "values": {"exfoliation_energy_meV_per_Å2": 15.7, "exfoliation_energy_meV_per_atom": 17, "layer_band_gap_eV": 3.91, "layer_gap_is_direct": true, "layer_valence_top_at": "Γ", "layer_conduction_bottom_at": "Γ", "layer_band_gap_hse06_eV": 5.37, "layer_ionisation_energy_eV": 8.62, "layer_electron_affinity_eV": 4.71, "layer_magnetic_order_without_4f_moments": "none", "layer_thickness_between_outermost_nuclei_Å": 9.56, "layer_strain_when_freed_percent": {"least": 0.1, "greatest": 0.2}, "layer_spacing_in_the_crystal_Å": 10.82, "shortest_contact_between_layers_Å": 2.88}, "ground_state": {"method": "r²SCAN+rVV10", "program": "our DFT code", "energy_above_hull_meV_per_atom": 0, "magnetic_order_without_4f_moments": "none"}, "notes_on_the_results": {"notes": ["Where the edges lie is less sure than the gap, since other valleys may come close.", "In HSE06, by our DFT code, at the same positions and without spin–orbit coupling, the layer's gap is 5.37 eV, direct or nearly so. The nitrate ion also absorbs light near 4.1 eV, by an excitation within the ion, which a band gap leaves out (in water at 303 nm: Holliman et al., 2017, Sci. Rep. 7, 11105). The crystal's gap in HSE06 is 5.35 eV."]}, "run_times": {"this_property": ["Our DFT code, r²SCAN+rVV10 single point, 12 runs (52 atoms): from 12 s (36 k-points) to 19 s (12 k-points, cell with vacuum) on 16 vCPUs, summing to 3.1 min.", "Our DFT code, r²SCAN+rVV10 relaxation in a fixed cell, 4 runs (52 atoms, 12 k-points, cell with vacuum): from 30 s (8 steps) to 43 s (9 steps) on 16 vCPUs (AMD EPYC), summing to 2.3 min.", "Our DFT code, r²SCAN+rVV10 single point with band energies, 2 runs (52 atoms, 12 k-points, cell with vacuum): 25 s (bands at 12 k-points) and 60 s (bands at 34 k-points) on 16 vCPUs (AMD EPYC).", "Our DFT code, HSE06 single point with band energies (52 atoms, 6 k-points, bands at 1 k-point, cell with vacuum): 12 min on 32 vCPUs (AMD EPYC).", "Our DFT code, HSE06 single point (52 atoms, 12 k-points): 3.7 min on 16 vCPUs (AMD EPYC).", "Together these used 9.1 vCPU-hours."]}}